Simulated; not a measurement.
{"molecule": "WClBr2", "what": "How dibromochlorotungsten ionises, takes up an electron and breaks into ions, in the gas", "formula": "Br2ClW", "about": "Each species is calculated as one molecule in vacuum, in its lowest form found. Molecules are chosen to fill series, and some have never been made.", "series": ["The ions of MClBr2, in the gas", "The ions of WClX2, in the gas", "The ions of WClₙBr2, in the gas", "The ions of WCl₃₋ₙBrₙ, in the gas", "The ions of WClBrₙ, in the gas", "Ions by the loss of Cl from MClBr2, in the gas", "Ions by the loss of Cl from WClX2, in the gas", "Ions by the loss of Cl from WClₙBr2, in the gas", "Ions by the loss of Cl from WCl₃₋ₙBrₙ, in the gas", "Ions by the loss of Cl from WClBrₙ, in the gas", "Ions by the loss of Br from MClBr2, in the gas", "Ions by the loss of X from WClX2, in the gas", "Ions by the loss of Br from WClₙBr2, in the gas", "Ions by the loss of Br from WCl₃₋ₙBrₙ, in the gas", "Ions by the loss of Br from WClBrₙ, in the gas"], "method": {"program": "PySCF 2.15.1, with density fitting. Our own code converges most of its orbitals, by direct minimisation, moves the atoms, and does some of its sums in a faster order.", "structures": "Relaxed in ωB97X-D3(BJ) and def2-TZVP (def2-SVP on C and H past 12 atoms), with core potentials beyond Kr, and with diffuse s and p functions for an anion. Differences of its forces gave the harmonic vibrations. Hirshfeld's charges and spins rest on spherical, spin-restricted Hartree–Fock atoms in their ground configurations, with fractional fillings.", "search": "A neutral's shapes, conformers and spins were searched with the learned potential OrbMol-v2, and then with DFT. Each ion was relaxed in its likely spins, first in def2-SVP, from the neutral's structure, from forms that the potential proposed and, with up to 8 atoms, from stretched and bent ones. It's the lowest form that any start reached, even if its bonds changed. Other isomers weren't searched for, and may lie lower.", "energies": "Differences of single points on those structures, with all electrons and scalar relativity (X2C), in x2c-TZVPPall with diffuse s, p and d functions (on H, x2c-TZVPall with a diffuse s). Each electronic state is the lowest found in ωB97X-D3(BJ), and the other methods start from it. Open shells are unrestricted, and so is a singlet where that was found to lower it. The main method is ωB97M-V, whose VV10 term is added after convergence, and B2GP-PLYP is a double hybrid. Each species has the spin that is lowest in ωB97M-V, unless all three other functionals put another lower. PBE0, and r²SCAN more so, tend to spread a hole or an extra electron too widely, which makes such ions too stable. An anion counts only if it holds its electron, in ωB97M-V and at its own structure, since the energy of one that doesn't depends on the basis.", "CCSD(T)": "On BHandHLYP's determinant of the same state, in x2c-QZVPPall with diffuse s to f functions (on H, x2c-TZVPPall with diffuse s and p). The empty orbitals are cut to the natural ones with fillings over about 10⁻⁴, and MP2 adds the rest. The valence is correlated, with the outer core of groups 1 to 12 and the filled d shell of groups 13 and 14. It isn't extrapolated to a complete basis.", "shared_terms": "Every method's value includes the same spin–orbit shift, from two-component X2C with Boettger's screening, in a split-valence basis, with 30% exact and 70% non-collinear Slater exchange, whose spin part is scaled where a transition metal's spin would otherwise change. In tests that scaling itself lowered a state by up to 0.14 eV (2% of an ionisation energy), and which states had it isn't recorded. The shift can also miss much of a degenerate level's lowering, which matters most in small radicals of heavy metals. Adiabatic values and thresholds are for 0 K, with the same unscaled zero-point energies. Vertical ones have none. An affinity is positive where the anion lies below the neutral.", "neutrals_whose_search_was_refined_in_PBE0-D3(BJ)_in_dft": ["WBr2"]}, "checks_against_measurements": ["On 24 measured vertical ionisation energies of transition metals' compounds (d⁰ and d¹⁰ halides and oxides, metallocenes and two carbonyls), ωB97M-V is off by a mean of 0.22 eV (2.3%), which passes the limit of 5% that was set beforehand, as do its trends. It had no case like this one, so this counts as unchecked.", "On 23 measured adiabatic ionisation energies of transition metals' compounds (small oxides, carbonyls, Cp compounds and three monofluorides), ωB97M-V is off by a mean of 0.22 eV (2.9%), which passes the limit of 5% that was set beforehand, as do its trends. It had no case like this one, so this counts as unchecked.", "On 36 measured adiabatic electron affinities of transition metals' compounds (mostly oxides and carbonyls, with only two halides), ωB97M-V is off by a mean of 0.20 eV (9.8%), which passes the limit of 12% that was set beforehand, as do its trends. It had no case like this one, so this counts as unchecked.", "On 14 measured vertical detachment energies (two thirds of them of metal halides' closed-shell anions), ωB97M-V is off by a mean of 0.13 eV (2.7%), but that is too few to judge. It gave no value for 1 more. Its mean signed error is -2.0%, and its largest is 0.22 eV. Its differences between related molecules are 17% off, and 5 of the 5 that are clearly not zero have the right sign. The other methods' mean errors are PBE0-D3(BJ) 11.1% on 14, r²SCAN-D4 15.0% on 14, B2GP-PLYP-D3(BJ) 5.4% on 14, CCSD(T) 1.2% on 14.", "On 16 measured thresholds of dissociative ionisation (of halomethanes, three hydrides and three carbonyls), ωB97M-V is off by a mean of 0.25 eV (2.1%), which passes the limit of 3% that was set beforehand, as do its trends. It had no case like this one, so this counts as unchecked.", "Vertical affinities and the other thresholds have no check of their own."], "check_of_the_search": "120 of these molecules, of up to 25 atoms, were drawn at random and calculated again from other starts, with twice the search. Of 63 main-group ones, 59 kept their ionisation energies and adiabatic affinity within 0.05 eV (about 0.5% of an ionisation energy), and in 1 a value changed by over 0.2 eV or only one search found the ion. Of 57 with a transition metal, 54 kept their ionisation energies and adiabatic affinity within 0.05 eV (about 0.5% of an ionisation energy), and in none a value changed by over 0.2 eV or only one search found the ion.", "check_in_a_second_code": "Psi4 1.11 repeated ωB97M-V's single points for 56 small molecules drawn at random, from its own first guess and with no search for the electronic state. Of 99 adiabatic ionisation energies and affinities, 88 agree within 0.02 eV (about 0.2% of an ionisation energy, or 1% of an affinity), and 9 differ by over 0.1 eV. In 8 of those Psi4's total energies are the higher, as they would be if it stopped in a higher state. The median difference is 0.3 meV. ", "doubts": ["Some of these results are doubtful; see the notes after them."], "ionisation": {"vertical_ionisation_energy": {"eV": {"ωB97M-V": 8.36, "PBE0-D3(BJ)": 8.23, "r²SCAN-D4": 8.04, "B2GP-PLYP-D3(BJ)": 8.09, "CCSD(T)": 8.2}, "agreement": "They agree on its sign, and span 0.32 eV (4% of ωB97M-V's).", "of_which_eV": {"spin–orbit": -0.16}}, "adiabatic_ionisation_energy": {"eV": {"ωB97M-V": 8.15, "PBE0-D3(BJ)": 8.03, "r²SCAN-D4": 7.87, "B2GP-PLYP-D3(BJ)": 7.91, "CCSD(T)": 8.06}, "agreement": "They agree on its sign, and span 0.28 eV (3% of ωB97M-V's).", "of_which_eV": {"zero-point": 0.0, "spin–orbit": -0.11}}, "the_ion's_relaxation_from_the_neutral's_structure_in_ωB97M-V_eV": -0.26, "the_orbital_that_is_emptied_in_ωB97M-V": {"percent_on": {"W 5d": 73, "Cl 3p": 16, "Br 4p": 9}, "rms_radius_Å": 1.6, "without_that_electron_it_is_a": "triplet"}}, "attachment": {"vertical_electron_affinity": {"eV": {"ωB97M-V": 1.59, "PBE0-D3(BJ)": 1.56, "r²SCAN-D4": 1.49, "B2GP-PLYP-D3(BJ)": 1.46, "CCSD(T)": 1.54}, "agreement": "They agree on its sign, and span 0.13 eV (8% of ωB97M-V's).", "of_which_eV": {"spin–orbit": 0.13}}, "adiabatic_electron_affinity": {"eV": {"ωB97M-V": 2.04, "PBE0-D3(BJ)": 1.96, "r²SCAN-D4": 1.89, "B2GP-PLYP-D3(BJ)": 1.9, "CCSD(T)": 2.03}, "agreement": "They agree on its sign, and span 0.15 eV (7% of ωB97M-V's).", "of_which_eV": {"zero-point": 0.01, "spin–orbit": -0.02}}, "anion's_vertical_detachment_energy": {"eV": {"ωB97M-V": 2.67, "PBE0-D3(BJ)": 2.61, "r²SCAN-D4": 2.53, "B2GP-PLYP-D3(BJ)": 2.53, "CCSD(T)": 2.62}, "agreement": "They agree on its sign, and span 0.14 eV (5% of ωB97M-V's).", "of_which_eV": {"spin–orbit": -0.01}}, "the_ion's_relaxation_from_the_neutral's_structure_in_ωB97M-V_eV": -0.58, "the_extra_electron's_orbital_in_the_relaxed_anion_in_ωB97M-V": {"percent_on": {"W 5d": 63, "Br 4p": 22, "W 6s": 6, "Cl 3p": 4, "beyond the free atoms' filled and partly filled shells": 4}, "rms_radius_Å": 1.9, "without_that_electron_it_is_a": "quartet"}}, "breaking": {"a_threshold_is": "The least energy that an electron has to bring, for two parts at rest in their lowest forms. An ion can appear later than that, since no barrier or rate of breaking is calculated, and attachment happens only at the molecule's resonances, which aren't calculated either. A negative threshold means that the step gives out energy. To break a bond into neutrals or an ion pair, an electron usually has to excite the molecule first, which can take several eV more than the energy given. Only the breaks that are listed were calculated, and another, such as one within a ligand or the loss of H2 or HX, may need less.", "breaks": [{"parts": [{"species": "WBr2", "name": "tungsten dibromide", "spins": {"WBr2": "quintet", "WBr2⁺": "quartet", "WBr2⁻": "sextet"}, "in_ωB97M-V_eV": {"adiabatic ionisation energy": 7.94, "adiabatic electron affinity": 2.0}}, {"species": "Cl", "name": "chlorine atom", "spins": {"Cl": "doublet", "Cl⁺": "triplet", "Cl⁻": "singlet"}, "in_ωB97M-V_eV": {"adiabatic ionisation energy": 12.99, "adiabatic electron affinity": 3.59}}], "thresholds": [{"bond dissociation energy at 0 K": "WClBr2 → WBr2 + Cl", "eV": {"ωB97M-V": 4.43, "PBE0-D3(BJ)": 4.42, "r²SCAN-D4": 4.5, "B2GP-PLYP-D3(BJ)": 4.5, "CCSD(T)": 4.36}, "agreement": "They agree on its sign, and span 0.14 eV (3% of ωB97M-V's).", "of_which_eV": {"zero-point": -0.04, "spin–orbit": -0.04}}, {"dissociative ionisation": "e⁻ + WClBr2 → WBr2⁺ + Cl + 2 e⁻", "eV": {"ωB97M-V": 12.37, "PBE0-D3(BJ)": 12.28, "r²SCAN-D4": 12.26, "B2GP-PLYP-D3(BJ)": 12.25, "CCSD(T)": 12.19}, "agreement": "They agree on its sign, and span 0.18 eV (1% of ωB97M-V's).", "of_which_eV": {"zero-point": -0.03, "spin–orbit": -0.06}, "dissociation_energy_of_WClBr2⁺_into_these_in_ωB97M-V_eV": 4.22}, {"dissociative ionisation": "e⁻ + WClBr2 → WBr2 + Cl⁺ + 2 e⁻", "eV": {"ωB97M-V": 17.42, "PBE0-D3(BJ)": 17.39, "r²SCAN-D4": 17.53, "B2GP-PLYP-D3(BJ)": 17.39, "CCSD(T)": 17.26}, "agreement": "They agree on its sign, and span 0.27 eV (2% of ωB97M-V's).", "of_which_eV": {"zero-point": -0.04, "spin–orbit": -0.01}, "dissociation_energy_of_WClBr2⁺_into_these_in_ωB97M-V_eV": 9.27}, {"dissociative attachment": "e⁻ + WClBr2 → WBr2⁻ + Cl", "eV": {"ωB97M-V": 2.43, "PBE0-D3(BJ)": 2.37, "r²SCAN-D4": 2.5, "B2GP-PLYP-D3(BJ)": 2.54, "CCSD(T)": 2.27}, "agreement": "They agree on its sign, and span 0.27 eV (11% of ωB97M-V's).", "of_which_eV": {"zero-point": -0.04, "spin–orbit": 0.04}, "dissociation_energy_of_WClBr2⁻_into_these_in_ωB97M-V_eV": 4.47}, {"dissociative attachment": "e⁻ + WClBr2 → WBr2 + Cl⁻", "eV": {"ωB97M-V": 0.85, "PBE0-D3(BJ)": 0.9, "r²SCAN-D4": 0.93, "B2GP-PLYP-D3(BJ)": 0.99, "CCSD(T)": 0.83}, "agreement": "They agree on its sign, and span 0.16 eV (19% of ωB97M-V's).", "of_which_eV": {"zero-point": -0.04, "spin–orbit": 0.0}, "dissociation_energy_of_WClBr2⁻_into_these_in_ωB97M-V_eV": 2.89}, {"ion pair": "e⁻ + WClBr2 → WBr2⁺ + Cl⁻ + e⁻", "eV": {"ωB97M-V": 8.79, "PBE0-D3(BJ)": 8.76, "r²SCAN-D4": 8.69, "B2GP-PLYP-D3(BJ)": 8.74, "CCSD(T)": 8.67}, "agreement": "They agree on its sign, and span 0.12 eV (1% of ωB97M-V's).", "of_which_eV": {"zero-point": -0.03, "spin–orbit": -0.02}}]}, {"parts": [{"species": "WClBr", "name": "bromochlorotungsten", "spins": {"WClBr": "quintet", "WClBr⁺": "quartet", "WClBr⁻": "sextet"}, "in_ωB97M-V_eV": {"adiabatic ionisation energy": 7.99, "adiabatic electron affinity": 1.88}}, {"species": "Br", "name": "bromine atom", "spins": {"Br": "doublet", "Br⁺": "triplet", "Br⁻": "singlet"}, "in_ωB97M-V_eV": {"adiabatic ionisation energy": 11.71, "adiabatic electron affinity": 3.23}}], "thresholds": [{"bond dissociation energy at 0 K": "WClBr2 → WClBr + Br", "eV": {"ωB97M-V": 3.73, "PBE0-D3(BJ)": 3.82, "r²SCAN-D4": 3.9, "B2GP-PLYP-D3(BJ)": 3.92, "CCSD(T)": 3.74}, "agreement": "They agree on its sign, and span 0.19 eV (5% of ωB97M-V's).", "of_which_eV": {"zero-point": -0.03, "spin–orbit": -0.14}}, {"dissociative ionisation": "e⁻ + WClBr2 → WClBr⁺ + Br + 2 e⁻", "eV": {"ωB97M-V": 11.72, "PBE0-D3(BJ)": 11.75, "r²SCAN-D4": 11.73, "B2GP-PLYP-D3(BJ)": 11.75, "CCSD(T)": 11.65}, "agreement": "They agree on its sign, and span 0.10 eV (1% of ωB97M-V's).", "of_which_eV": {"zero-point": -0.02, "spin–orbit": -0.16}, "dissociation_energy_of_WClBr2⁺_into_these_in_ωB97M-V_eV": 3.56}, {"dissociative ionisation": "e⁻ + WClBr2 → WClBr + Br⁺ + 2 e⁻", "eV": {"ωB97M-V": 15.44, "PBE0-D3(BJ)": 15.57, "r²SCAN-D4": 15.71, "B2GP-PLYP-D3(BJ)": 15.59, "CCSD(T)": 15.41}, "agreement": "They agree on its sign, and span 0.30 eV (2% of ωB97M-V's).", "of_which_eV": {"zero-point": -0.03, "spin–orbit": -0.19}, "dissociation_energy_of_WClBr2⁺_into_these_in_ωB97M-V_eV": 7.29}, {"dissociative attachment": "e⁻ + WClBr2 → WClBr⁻ + Br", "eV": {"ωB97M-V": 1.85, "PBE0-D3(BJ)": 1.88, "r²SCAN-D4": 2.01, "B2GP-PLYP-D3(BJ)": 2.07, "CCSD(T)": 1.77}, "agreement": "They agree on its sign, and span 0.30 eV (16% of ωB97M-V's).", "of_which_eV": {"zero-point": -0.04, "spin–orbit": -0.07}, "dissociation_energy_of_WClBr2⁻_into_these_in_ωB97M-V_eV": 3.89}, {"dissociative attachment": "e⁻ + WClBr2 → WClBr + Br⁻", "eV": {"ωB97M-V": 0.5, "PBE0-D3(BJ)": 0.56, "r²SCAN-D4": 0.57, "B2GP-PLYP-D3(BJ)": 0.69, "CCSD(T)": 0.48}, "agreement": "They agree on its sign, and span 0.21 eV (42% of ωB97M-V's).", "of_which_eV": {"zero-point": -0.03, "spin–orbit": 0.01}, "dissociation_energy_of_WClBr2⁻_into_these_in_ωB97M-V_eV": 2.54}, {"ion pair": "e⁻ + WClBr2 → WClBr⁺ + Br⁻ + e⁻", "eV": {"ωB97M-V": 8.49, "PBE0-D3(BJ)": 8.49, "r²SCAN-D4": 8.41, "B2GP-PLYP-D3(BJ)": 8.52, "CCSD(T)": 8.39}, "agreement": "They agree on its sign, and span 0.13 eV (2% of ωB97M-V's).", "of_which_eV": {"zero-point": -0.02, "spin–orbit": 0.0}}]}], "notes": ["In ωB97M-V the lowest dissociative ionisation here is e⁻ + WClBr2 → WClBr⁺ + Br + 2 e⁻, at 11.72 eV. It's the lowest in the other methods too.", "In ωB97M-V the lowest dissociative attachment here is e⁻ + WClBr2 → WClBr + Br⁻, at 0.50 eV. It's the lowest in the other methods too."]}, "structures": [{"species": "WClBr2", "spin": "quartet", "⟨S²⟩_in_ωB97M-V": 3.76, "spins_relaxed": ["doublet", "quartet"], "electronic_energies_of_other_low_spins_over_this_one_eV": {"doublet": {"ωB97M-V": 0.5, "PBE0-D3(BJ)": 0.59, "r²SCAN-D4": 0.43, "B2GP-PLYP-D3(BJ)": 0.53, "note": "This is a mixture of spins (⟨S²⟩ is 1.57 in ωB97M-V), so the pure doublet's gap may differ much."}}, "starts_relaxed": {"by the learned potential": 34, "by DFT": 10}, "in_ωB97X-D3(BJ)": {"parts": [{"part": "W", "count": 1, "Hirshfeld_charge_e": 0.36, "Hirshfeld_spin": 2.66}, {"part": "Cl", "count": 1, "distances_Å": {"W–Cl": 2.246}, "Hirshfeld_charge_e": -0.13, "Hirshfeld_spin": 0.12}, {"part": "Br", "count": 2, "distances_Å": {"W–Br": 2.386}, "Hirshfeld_charge_e": -0.11, "Hirshfeld_spin": 0.11}], "angles_degrees": {"Br–W–Br": [120], "Br–W–Cl": [120]}, "zero_point_energy_eV": 0.075, "harmonic_wavenumbers_cm⁻¹": "58 64 85 271 309 422", "atoms_Å": "W 0.000 0.000 0.000; Cl 0.510 -2.184 0.123; Br -2.165 0.678 -0.739; Br 1.622 1.637 0.618"}}, {"species": "WClBr2⁺", "spin": "triplet", "⟨S²⟩_in_ωB97M-V": 2.01, "spins_relaxed": ["singlet", "triplet", "quintet"], "electronic_energies_of_other_low_spins_over_this_one_eV": {"singlet": {"ωB97M-V": 0.04, "PBE0-D3(BJ)": 0.15, "r²SCAN-D4": 0.06, "B2GP-PLYP-D3(BJ)": 0.07, "note": "This is a mixture of spins (⟨S²⟩ is 0.59 in ωB97M-V), so the pure singlet's gap may differ much."}}, "starts_relaxed": {"by the learned potential": 60, "by DFT": 18}, "in_ωB97X-D3(BJ)": {"parts": [{"part": "W", "count": 1, "Hirshfeld_charge_e": 0.64, "Hirshfeld_spin": 1.8}, {"part": "Cl", "count": 1, "distances_Å": {"W–Cl": 2.167}, "Hirshfeld_charge_e": 0.1, "Hirshfeld_spin": 0.01}, {"part": "Br", "count": 1, "distances_Å": {"W–Br": 2.323}, "Hirshfeld_charge_e": 0.11, "Hirshfeld_spin": 0.15}, {"part": "Br", "count": 1, "distances_Å": {"W–Br": 2.309}, "Hirshfeld_charge_e": 0.15, "Hirshfeld_spin": 0.05}], "angles_degrees": {"Br–W–Br": [112], "Br–W–Cl": [118, 129]}, "zero_point_energy_eV": 0.079, "harmonic_wavenumbers_cm⁻¹": "34 43 84 310 326 481", "atoms_Å": "W 0.000 0.000 0.000; Cl 0.352 -2.137 0.064; Br -2.076 0.760 -0.714; Br 1.422 1.735 0.548"}}, {"species": "WClBr2⁻", "spin": "quintet", "⟨S²⟩_in_ωB97M-V": 6.01, "spins_relaxed": ["singlet", "triplet", "quintet"], "starts_relaxed": {"by the learned potential": 60, "by DFT": 19}, "in_ωB97X-D3(BJ)": {"parts": [{"part": "W", "count": 1, "Hirshfeld_charge_e": 0.09, "Hirshfeld_spin": 3.51}, {"part": "Cl", "count": 1, "distances_Å": {"W–Cl": 2.355}, "Hirshfeld_charge_e": -0.34, "Hirshfeld_spin": 0.13}, {"part": "Br", "count": 2, "distances_Å": {"W–Br": 2.512}, "Hirshfeld_charge_e": -0.38, "Hirshfeld_spin": 0.18}], "angles_degrees": {"Br–W–Br": [93], "Br–W–Cl": [133, 134]}, "zero_point_energy_eV": 0.06, "harmonic_wavenumbers_cm⁻¹": "47 67 75 225 229 323", "atoms_Å": "W 0.000 0.000 0.000; Cl -1.209 0.330 -1.994; Br 2.355 0.539 0.689; Br -0.573 -1.012 2.228"}}], "notes_on_the_results": {"doubts": ["The singlet of WClBr2⁺ lies too close to its triplet to be sure of its spin.", "The quartet of WBr2⁻ lies too close to its sextet to be sure of its spin.", "The triplet of WClBr lies too close to its quintet to be sure of its spin.", "The quartet of WClBr⁻ lies too close to its sextet to be sure of its spin."]}, "run_times": ["search over shapes, conformers and spins, with the learned potential OrbMol-v2, 2 runs (3 to 4 atoms): 13 to 14 s each on 4 vCPUs (AMD EPYC).", "ωB97X-D3(BJ) relaxations of a neutral species, with its vibrations, and its single points in four functionals and with spin–orbit coupling, and its ions at that structure, its Hartree–Fock orbitals and its dipole in small fields, in PySCF (4 atoms): 1,256 s on 8 vCPUs (AMD EPYC).", "CCSD(T) in a quadruple-zeta basis, in PySCF, 6 runs (4 atoms): 720 to 1,308 s each on 16 vCPUs (AMD EPYC).", "search over the ions' shapes, conformers and spins, with the learned potential OrbMol-v2, 3 runs (3 to 4 atoms): 25 to 29 s each on 4 vCPUs (AMD EPYC).", "ωB97X-D3(BJ) relaxations of a cation, with its vibrations, and its single points in four functionals and with spin–orbit coupling, in PySCF (4 atoms): 1,195 s on 8 vCPUs (AMD EPYC).", "ωB97X-D3(BJ) relaxations of an anion, with its vibrations, and its single points in four functionals and with spin–orbit coupling, in PySCF (4 atoms): 1,376 s on 8 vCPUs (AMD EPYC).", "ωB97X-D3(BJ) relaxations of a neutral species, with its vibrations, and its single points in four functionals and with spin–orbit coupling, and its ions at that structure, its Hartree–Fock orbitals and its dipole in small fields, in PySCF, 4 runs (1 to 3 atoms): 18 to 1,425 s each on 4 vCPUs (AMD EPYC).", "CCSD(T) in a quadruple-zeta basis, in PySCF, 12 runs (3 atoms): 227 to 483 s each on 8 vCPUs (AMD EPYC, Intel Xeon).", "ωB97X-D3(BJ) relaxations of a cation, with its vibrations, and its single points in four functionals and with spin–orbit coupling, in PySCF, 4 runs (1 to 3 atoms): 14 to 699 s each on 4 vCPUs (AMD EPYC).", "ωB97X-D3(BJ) relaxations of an anion, with its vibrations, and its single points in four functionals and with spin–orbit coupling, in PySCF, 4 runs (1 to 3 atoms): 13 to 1,407 s each on 4 vCPUs (AMD EPYC).", "CCSD(T) in a quadruple-zeta basis, in PySCF, 6 runs (1 atoms): 6 to 16 s each on 4 vCPUs (AMD EPYC)."]}